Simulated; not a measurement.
{"formula": "Cu2In2SiS6", "space_group": "Cc", "property": "infrared spectrum", "method": {"name": "r²SCAN, from the harmonic vibrations at Γ and the Born charges", "program": "dft", "known_error": "In our tests of r²SCAN on 200 measured infrared and Raman lines of 41 crystals, half of the frequencies were within 1.6% and nine in ten within 7%, soft ones worst, but no intensity was compared with a measurement."}, "notes": ["By symmetry, the optical modes are 31A′ + 32A″, seen in both Raman and infrared spectra.", "Only a few kinds of bond are examined in naming a mode's motion, so it may also stretch others.", "The lines are at their harmonic, transverse frequencies. Stability away from Γ wasn't calculated. Intensities are areas, averaged over directions and for a mole of the formula as it's written. A relative one has the largest as 100. Brackets give the direction of the field that is absorbed. Only the main shares of the kinetic energy are given.", "The remaining notes are on the crystal's structure and ground state.", "r²SCAN puts Cu's and Ag's filled d levels too high, so such a compound's gap is typically 0.6 to 1.1 eV too narrow, and can close."], "caution": "Some of these results are doubtful; see the notes after them.", "values": {"infrared_active_lines": 63, "strongest_line_cm-1": 541, "its_intensity_km_per_mol": 413, "total_intensity_km_per_mol": 3220, "highest_polar_longitudinal_frequency_cm-1": 587, "lines": [{"frequency_cm-1": 49, "symmetry": "A″ (∥ b)", "relative_intensity": 0, "raman_active": true, "kinetic_energy": "In 43%, Cu 35%, S 22%"}, {"frequency_cm-1": 51, "symmetry": "A′ (⊥ b)", "relative_intensity": 4, "raman_active": true, "kinetic_energy": "In 52%, Cu 26%, S 21%"}, {"frequency_cm-1": 54, "symmetry": "A″ (∥ b)", "relative_intensity": 0, "raman_active": true, "kinetic_energy": "In 46%, Cu 34%, S 20%"}, {"frequency_cm-1": 55, "symmetry": "A′ (⊥ b)", "relative_intensity": 2, "raman_active": true, "kinetic_energy": "In 48%, Cu 27%, S 23%"}, {"frequency_cm-1": 60, "symmetry": "A″ (∥ b)", "relative_intensity": 0, "raman_active": true, "kinetic_energy": "Cu 71%, In 16%"}, {"frequency_cm-1": 62, "symmetry": "A′ (⊥ b)", "relative_intensity": 2, "raman_active": true, "kinetic_energy": "Cu 49%, In 29%, S 20%"}, {"frequency_cm-1": 62, "symmetry": "A″ (∥ b)", "relative_intensity": 0, "raman_active": true, "kinetic_energy": "In 53%, S 23%, Cu 21%"}, {"frequency_cm-1": 66, "symmetry": "A′ (⊥ b)", "relative_intensity": 1, "raman_active": true, "kinetic_energy": "Cu 69%, In 18%"}, {"frequency_cm-1": 71, "symmetry": "A″ (∥ b)", "relative_intensity": 0, "raman_active": true, "kinetic_energy": "Cu 47%, In 42%"}, {"frequency_cm-1": 71, "symmetry": "A′ (⊥ b)", "relative_intensity": 5, "raman_active": true, "kinetic_energy": "Cu 45%, In 31%, S 23%"}, {"frequency_cm-1": 76, "symmetry": "A′ (⊥ b)", "relative_intensity": 0, "raman_active": true, "kinetic_energy": "Cu 55%, In 33%"}, {"frequency_cm-1": 77, "symmetry": "A″ (∥ b)", "relative_intensity": 0, "raman_active": true, "kinetic_energy": "Cu 60%, In 29%"}, {"frequency_cm-1": 81, "symmetry": "A″ (∥ b)", "relative_intensity": 0, "raman_active": true, "kinetic_energy": "Cu 62%, S 22%"}, {"frequency_cm-1": 84, "symmetry": "A′ (⊥ b)", "relative_intensity": 0, "raman_active": true, "kinetic_energy": "Cu 57%, In 27%"}, {"frequency_cm-1": 86, "symmetry": "A′ (⊥ b)", "relative_intensity": 0, "raman_active": true, "kinetic_energy": "Cu 42%, In 37%, S 18%"}, {"frequency_cm-1": 87, "symmetry": "A″ (∥ b)", "relative_intensity": 4, "raman_active": true, "kinetic_energy": "Cu 48%, In 30%, S 19%"}, {"frequency_cm-1": 92, "symmetry": "A″ (∥ b)", "relative_intensity": 0, "raman_active": true, "kinetic_energy": "Cu 45%, In 39%, S 16%"}, {"frequency_cm-1": 96, "symmetry": "A′ (⊥ b)", "relative_intensity": 1, "raman_active": true, "kinetic_energy": "Cu 41%, In 34%, S 23%"}, {"frequency_cm-1": 105, "symmetry": "A″ (∥ b)", "relative_intensity": 0, "raman_active": true, "kinetic_energy": "In 59%, Cu 21%, S 19%"}, {"frequency_cm-1": 111, "symmetry": "A′ (⊥ b)", "relative_intensity": 11, "raman_active": true, "kinetic_energy": "S 43%, In 25%, Cu 21%"}, {"frequency_cm-1": 112, "symmetry": "A″ (∥ b)", "relative_intensity": 0, "raman_active": true, "kinetic_energy": "Cu 34%, S 32%, In 25%"}, {"frequency_cm-1": 118, "symmetry": "A″ (∥ b)", "relative_intensity": 2, "raman_active": true, "kinetic_energy": "S 43%, In 26%, Cu 26%"}, {"frequency_cm-1": 125, "symmetry": "A′ (⊥ b)", "relative_intensity": 3, "raman_active": true, "kinetic_energy": "In 41%, Cu 38%, S 19%"}, {"frequency_cm-1": 135, "symmetry": "A′ (⊥ b)", "relative_intensity": 14, "raman_active": true, "kinetic_energy": "S 49%, Cu 22%, Si 18%"}, {"frequency_cm-1": 139, "symmetry": "A″ (∥ b)", "relative_intensity": 17, "raman_active": true, "kinetic_energy": "S 52%, Cu 21%"}, {"frequency_cm-1": 146, "symmetry": "A′ (⊥ b)", "relative_intensity": 20, "raman_active": true, "kinetic_energy": "S 58%, Cu 24%"}, {"frequency_cm-1": 170, "symmetry": "A″ (∥ b)", "relative_intensity": 2, "raman_active": true, "kinetic_energy": "S 71%, Cu 16%"}, {"frequency_cm-1": 170, "symmetry": "A′ (⊥ b)", "relative_intensity": 3, "raman_active": true, "kinetic_energy": "S 74%"}, {"frequency_cm-1": 182, "symmetry": "A″ (∥ b)", "relative_intensity": 3, "raman_active": true, "kinetic_energy": "S 70%"}, {"frequency_cm-1": 187, "symmetry": "A″ (∥ b)", "relative_intensity": 3, "raman_active": true, "kinetic_energy": "S 80%"}, {"frequency_cm-1": 187, "symmetry": "A′ (⊥ b)", "relative_intensity": 1, "raman_active": true, "kinetic_energy": "S 76%"}, {"frequency_cm-1": 200, "symmetry": "A′ (⊥ b)", "relative_intensity": 39, "raman_active": true, "kinetic_energy": "S 91%"}, {"frequency_cm-1": 206, "symmetry": "A″ (∥ b)", "relative_intensity": 0, "raman_active": true, "kinetic_energy": "S 91%"}, {"frequency_cm-1": 213, "symmetry": "A′ (⊥ b)", "relative_intensity": 9, "raman_active": true, "kinetic_energy": "S 77%"}, {"frequency_cm-1": 219, "symmetry": "A″ (∥ b)", "relative_intensity": 5, "raman_active": true, "kinetic_energy": "S 79%"}, {"frequency_cm-1": 220, "symmetry": "A′ (⊥ b)", "relative_intensity": 9, "raman_active": true, "kinetic_energy": "S 83%"}, {"frequency_cm-1": 225, "symmetry": "A″ (∥ b)", "relative_intensity": 4, "raman_active": true, "kinetic_energy": "S 74%"}, {"frequency_cm-1": 237, "symmetry": "A″ (∥ b)", "relative_intensity": 4, "raman_active": true, "kinetic_energy": "S 79%"}, {"frequency_cm-1": 241, "symmetry": "A′ (⊥ b)", "relative_intensity": 8, "raman_active": true, "kinetic_energy": "S 78%"}, {"frequency_cm-1": 264, "symmetry": "A′ (⊥ b)", "relative_intensity": 29, "raman_active": true, "kinetic_energy": "S 90%"}, {"frequency_cm-1": 267, "symmetry": "A″ (∥ b)", "relative_intensity": 3, "raman_active": true, "kinetic_energy": "S 90%"}, {"frequency_cm-1": 270, "symmetry": "A″ (∥ b)", "relative_intensity": 24, "raman_active": true, "kinetic_energy": "S 92%"}, {"frequency_cm-1": 274, "symmetry": "A′ (⊥ b)", "relative_intensity": 5, "raman_active": true, "kinetic_energy": "S 93%"}, {"frequency_cm-1": 278, "symmetry": "A″ (∥ b)", "relative_intensity": 0, "raman_active": true, "kinetic_energy": "S 95%"}, {"frequency_cm-1": 280, "symmetry": "A′ (⊥ b)", "relative_intensity": 84, "raman_active": true, "kinetic_energy": "S 84%"}, {"frequency_cm-1": 280, "symmetry": "A′ (⊥ b)", "relative_intensity": 14, "raman_active": true, "kinetic_energy": "S 88%"}, {"frequency_cm-1": 288, "symmetry": "A″ (∥ b)", "relative_intensity": 0, "raman_active": true, "kinetic_energy": "S 84%"}, {"frequency_cm-1": 292, "symmetry": "A′ (⊥ b)", "relative_intensity": 1, "raman_active": true, "kinetic_energy": "S 92%"}, {"frequency_cm-1": 292, "symmetry": "A″ (∥ b)", "relative_intensity": 19, "raman_active": true, "kinetic_energy": "S 84%, In 16%"}, {"frequency_cm-1": 304, "symmetry": "A′ (⊥ b)", "relative_intensity": 3, "raman_active": true, "kinetic_energy": "S 88%"}, {"frequency_cm-1": 315, "symmetry": "A″ (∥ b)", "relative_intensity": 6, "raman_active": true, "kinetic_energy": "S 86%"}, {"frequency_cm-1": 319, "symmetry": "A″ (∥ b)", "relative_intensity": 2, "raman_active": true, "kinetic_energy": "S 87%"}, {"frequency_cm-1": 325, "symmetry": "A′ (⊥ b)", "relative_intensity": 6, "raman_active": true, "kinetic_energy": "S 85%"}, {"frequency_cm-1": 327, "symmetry": "A″ (∥ b)", "relative_intensity": 8, "raman_active": true, "kinetic_energy": "S 86%"}, {"frequency_cm-1": 328, "symmetry": "A′ (⊥ b)", "relative_intensity": 31, "raman_active": true, "kinetic_energy": "S 87%"}, {"frequency_cm-1": 421, "symmetry": "A″ (∥ b)", "relative_intensity": 4, "raman_active": true, "kinetic_energy": "S 99%"}, {"frequency_cm-1": 438, "symmetry": "A′ (⊥ b)", "relative_intensity": 0, "raman_active": true, "kinetic_energy": "S 100%"}, {"frequency_cm-1": 540, "symmetry": "A″ (∥ b)", "relative_intensity": 52, "raman_active": true, "kinetic_energy": "Si 61%, S 39%", "motion": "stretches Si–S"}, {"frequency_cm-1": 541, "symmetry": "A′ (⊥ b)", "relative_intensity": 100, "raman_active": true, "kinetic_energy": "Si 61%, S 38%", "motion": "stretches Si–S"}, {"frequency_cm-1": 543, "symmetry": "A′ (⊥ b)", "relative_intensity": 60, "raman_active": true, "kinetic_energy": "Si 62%, S 37%", "motion": "stretches Si–S"}, {"frequency_cm-1": 559, "symmetry": "A″ (∥ b)", "relative_intensity": 63, "raman_active": true, "kinetic_energy": "Si 60%, S 40%", "motion": "stretches Si–S"}, {"frequency_cm-1": 576, "symmetry": "A′ (⊥ b)", "relative_intensity": 79, "raman_active": true, "kinetic_energy": "Si 63%, S 36%", "motion": "stretches Si–S"}, {"frequency_cm-1": 580, "symmetry": "A″ (∥ b)", "relative_intensity": 4, "raman_active": true, "kinetic_energy": "Si 60%, S 40%", "motion": "stretches Si–S"}]}, "structure": {"cell": {"a": 11.919, "b": 6.812, "c": 12.011, "beta": 110.34}, "sites": [["Cu", "4a", 0, 0.1156, 0], ["Cu", "4a", 0.2008, 0.2714, 0.6548], ["In", "4a", 0.0167, 0.3814, 0.3053], ["In", "4a", 0.3416, 0.0711, 0.9984], ["Si", "4a", 0.267, 0.2407, 0.2401], ["S", "4a", 0.0196, 0.2276, 0.4967], ["S", "4a", 0.1906, 0.2607, 0.0536], ["S", "4a", 0.1947, 0.0119, 0.7912], ["S", "4a", 0.2143, 0.5, 0.3048], ["S", "4a", 0.3824, 0.2496, 0.6087], ["S", "4a", 0.4546, 0.242, 0.3069]], "relaxed_in": "r²SCAN", "starting_structure": "a calculated one from the Materials Project"}, "ground_state": {"method": "r²SCAN", "program": "dft", "energy_above_hull_meV_per_atom": 47, "magnetic_order": "none"}, "notes_on_the_results": {"notes": ["The second strongest line, at 280 cm⁻¹, is 84% as strong as the strongest, so a small error could make them change places.", "The Born charges, as means over directions and each element's atoms, are 0.87 for Cu, 2.96 for In, 2.78 for Si and −1.74 for S. A line's dipole needn't follow from the mean Born charges, since their principal values run from 2.27 to 3.42 for Si and from −2.70 to −0.82 for S."]}, "run_times": {"this_property": ["r²SCAN DFPT Γ-point phonons, permittivity and Born charges with their ground state (22 atoms, 98 k-points, further k-points of its own for the field's response): 8.7 min on 16 vCPUs (AMD EPYC)."]}}